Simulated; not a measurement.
{"formula": "CuTi3S6", "space_group": "R-3", "property": "optical response and colour of a metal", "method": {"name": "r²SCAN", "program": "dft", "known_error": "In our tests on 21 metals, its reflectance near 633 nm missed the measured one by 4 percentage points in the median, but by 19 to 28 in copper, TiN and AuAl₂, and in an earlier test by 38 in VN."}, "notes": ["The spectrum is that of independent particles, without local fields or spin–orbit coupling. The free electrons' damping isn't calculated, but taken as 0.1 eV. The transitions between bands are smeared by 0.1 eV, and their lifetimes, which would smooth peaks and dips, are left out.", "A reflectance is a flat surface's at normal incidence, and the colour is that of its mirror reflection in daylight. They and ε are means over polarisations. The film is free-standing and has that mean ε, and the sunlight is AM1.5G. The sphere is far smaller than the wavelength, and a value for a range is a mean over photon energy. The dip is the lowest clear local minimum from 390 to 750 nm, and its place is only rough.", "The lowest plasmon is taken as the first energy at which ε₁ rises through zero with an ε₂ under 2, or under 5 if that zero is sharp. The strongest peak of energy loss can lie far higher. Over 8 eV ε₁ often grazes zero, so the plasmon can be many eV wide, and another zero could have counted. Its energy hasn't been tested against measurement."], "caution": "The crystal's structure or ground state is in some doubt; see the notes after the results.", "structure": {"cell": {"a": 5.912, "c": 17.526}, "sites": [["Cu", "3a", 0, 0, 0], ["Ti", "3b", 0, 0, 0.5], ["Ti", "6c", 0, 0, 0.1698], ["S", "18f", 0.0022, 0.3336, 0.5818]], "relaxed_in": "r²SCAN", "starting_structure": "a calculated one from the Alexandria database"}, "values": {"unscreened_plasma_energy_of_free_electrons_eV": 2.37, "least_unscreened_plasma_energy_over_polarisations_eV": 1.46, "polarisation_of_plasmon_and_onset": "across c", "lowest_plasmon_eV": 20.62, "interband_onset_eV": null, "reflectance_percent": {"450 nm": 30, "550 nm": 35, "633 nm": 35, "650 nm": 34}, "permittivity_at_633_nm": {"ε1": 7.3, "ε2": 9.5}, "dip_in_reflectance": {"wavelength_nm": 420, "reflectance_percent": 29}, "interband_ε2": {"0.5 eV": 3.6, "0.75 eV": 5.0, "1 eV": 12, "1.25 eV": 15, "1.5 eV": 14, "2 eV": 10, "3 eV": 6.7, "5 eV": 8.1}, "colour_CIELAB": {"L*": 66, "a*": -2, "b*": 6, "C*": 7}, "sunlight_absorbed_by_an_opaque_piece_percent": 62, "daylight_through_a_10_nm_film_percent": 42, "width_of_hyperbolic_range_eV": 0.05, "absorption_of_a_small_sphere_in_water_um2_per_um3": {"400 to 700 nm": 15, "700 to 1350 nm": 6.5}, "mean_interband_ε2_from_800_to_2500_nm": 10}, "ground_state": {"method": "r²SCAN", "program": "dft", "energy_above_hull_meV_per_atom": 32, "magnetic_order": "none"}, "notes_on_the_results": {"notes": ["The free electrons' plasma energy is 2.37 eV (2.7 across c and 1.5 along c). The plasmon is given for light polarised across c, where the crystal conducts best. That polarisation's ε₁ first rises through zero at 0.65 eV, but with an ε₂ of 6.1 that is too damped to count as a plasmon. The lowest zero that is sharp, or has little loss, is the plasmon at 20.62 eV.", "Up to 8 eV, the mean ε₂ of the transitions between bands has local peaks of 16 at 1.4 eV and 9.7 at 4.0 eV. For light polarised across c, the ε₂ of the transitions between bands is already over 1 at 0.3 eV, the lowest energy that is looked at, so no onset is given. A clear window, in which it stays under 1 just above the plasmon, is looked for only where the plasmon lies under 5 eV.", "At 633 nm, depending on the polarisation, it reflects 36% across c and 33% along c, a contrast of 3 points.", "Between 0.5 and 5 eV, a small sphere of it in water absorbs with its most prominent peak at 0.62 eV, where its cross-section for each volume is 7.9 μm² per μm³ and ε is −3.5 + 5.9i for the polarisation that absorbs most. By 5 eV that cross-section has risen further, to 51. The sphere's plasmon needs ε₁ near −3.5 and a small ε₂.", "From 0.54 eV to 0.59 eV the crystal is hyperbolic: ε₁ is negative for one polarisation and positive for another, and in both larger in size than ε₂. The loss matters least at 0.56 eV, where ε is −11 + 6.7i across c and 4.8 + 2.8i along c. Its lower end is set by the positive ε₁, and just beyond it ε is 3.2 + 3.4i along c. Its upper end is set by the negative ε₁, and just beyond it ε is −5.9 + 5.9i across c.", "The remaining notes are on the crystal's structure and ground state.", "Another structure of this formula, one from the Materials Project in space group P3m1, lies 30 meV per atom below the crystal."]}, "run_times": {"this_property": ["r²SCAN single point with independent-particle optics (10 atoms, 432 k-points, 115 bands, k·p interpolation between the k-points): 97 s on 4 vCPUs (AMD EPYC)."]}}